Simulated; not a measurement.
{"formula": "CsNO2", "space_group": "P3_121", "property": "electronic permittivity and Born charges", "method": {"name": "HSE06 perturbation theory, with the ions held, on the structure from r²SCAN", "program": "dft", "known_error": "In our tests of HSE06 on 19 crystals without moments, the electronic permittivity was typically 2% from the measured one, and at worst 35% too low."}, "notes": ["The indices and the reflectance, at normal incidence, hold well below the gap and above the vibrations, and the polarisability is by Clausius and Mossotti's relation. A single permittivity is a mean over directions, and the single index and the reflectance follow from the mean electronic permittivity. The principal indices are listed lowest first, and the birefringence is their spread.", "Tensors have x along a and y in the plane of a and b, and a Born tensor is that of the atom at its site's listed position, with a row for each direction of the field.", "The structure's stability wasn't tested in HSE06.", "The remaining notes are on the crystal's structure and ground state.", "The gap in r²SCAN is typically 20 to 30% too narrow, by our tests."], "structure": {"cell": {"a": 5.934, "c": 7.889}, "sites": [["Cs", "3a", 0.303, 0, "1/3"], ["N", "3b", 0.3166, 0, "5/6"], ["O", "6c", 0.1087, 0.4847, 0.0524]], "relaxed_in": "r²SCAN", "starting_structure": "a calculated one from the Materials Project"}, "values": {"electronic_permittivity": 2.37, "refractive_index": 1.54, "principal_refractive_indices": [1.514, 1.514, 1.588], "birefringence": 0.075, "reflectance_below_the_gap": 0.045, "electronic_polarisability_Å3_per_formula_unit": 6.0, "electronic_permittivity_tensor": [[2.29, 0, 0], [0, 2.29, 0], [0, 0, 2.52]], "born_charges_e": [{"site": "Cs", "mean": 1.32, "tensor": [[1.27, 0, 0], [0, 1.37, 0.07], [0, -0.06, 1.33]]}, {"site": "N", "mean": 0.93, "tensor": [[0.22, 0, 0], [0, 0.61, 1.33], [0, 1.39, 1.98]]}, {"site": "O", "mean": -1.13, "tensor": [[-0.76, -0.46, 0.54], [0, -0.98, 0.33], [0.19, 0.99, -1.65]]}]}, "ground_state": {"method": "r²SCAN", "program": "dft", "energy_above_hull_meV_per_atom": 0, "magnetic_order": "none"}, "run_times": {"this_property": ["HSE06 single point (12 atoms, 18 k-points): 13 s on 16 vCPUs (Intel Xeon).", "HSE06 DFPT permittivity and Born charges with their ground state (12 atoms, 18 k-points, further k-points of its own for the field's response): 44 s on 16 vCPUs (Intel Xeon).", "Together these used 15 vCPU-minutes."]}}